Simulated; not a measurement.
{"formula": "IrSi", "space_group": "Pnma", "property": "relaxed structure and ground state", "method": {"name": "optB88-vdW", "program": "VASP 6.6.1", "in_general": "The crystal is relaxed with density functional theory in VASP, a plane-wave PAW code, using optB88-vdW, a nonlocal van der Waals functional, with spin. DFT starts from a learned potential's guess (PET-MAD or PET-OMat) where that lies near the starting structure, and from the starting structure too where the guess goes far. A few collinear magnetic orders are tried wherever a moment survives, and the relaxation keeps the starting symmetry unless such an order lowers it. All this is at 0 K, for perfectly ordered crystals, without zero-point energy, spin–orbit coupling or a Hubbard U. VASP gives the energies, forces and stresses, and our own optimiser moves the atoms and the cell, with the stress corrected for the finite cutoff."}, "structure": {"cell": {"a": 5.549, "b": 3.405, "c": 6.207}, "sites": [["Ir", "4c", -0.0012, 0.25, 0.2063], ["Si", "4c", 0.1828, 0.25, 0.5706]], "relaxed_in": "optB88-vdW", "starting_structure": "a measured one from the Crystallography Open Database", "before_relaxation": {"space_group": "Pnma", "cell": {"a": 5.558, "b": 3.211, "c": 6.273}, "sites": [["Ir", "4c", 0.005, 0.25, 0.2], ["Si", "4c", 0.19, 0.25, 0.57]]}}, "values": {"volume_Å3_per_atom": 14.66, "density_g_per_cm3": 12.48, "formation_energy_eV_per_atom": -0.607, "band_gap_eV": 0.0, "magnetic_order": "none"}, "measured": ["Measured at an unlisted temperature: a = 5.558 Å, b = 3.211 Å and c = 6.273 Å (Korst et al., Journal of Physical Chemistry 61, 1541, 1957; COD 1527672). The relaxed volume is 4.8% larger. In the measured cell, the relaxed fractional coordinates put every atom within 0.06 Å of its measured place."], "notes_on_the_results": {"notes": ["Relaxed IrSi: space group Pnma, 8 atoms in the primitive cell, 14.66 Å³ per atom, 12.48 g/cm³", "Neighbours: Ir has 6 Si at 2.41 to 2.59 Å and 4 Ir (2 at 2.83 and 2 at 3.08 Å). Si has 6 Ir at 2.41 to 2.59 Å and 2 Si at 2.79 Å.", "Formation energy: −0.607 eV per atom, from fcc Ir (space group Fm-3m) and Si (space group Fd-3m).", "Magnetism: no moments. No lower state came from starting with parallel spins.", "Band gap (optB88-vdW): none, so it is a metal. The density of states at the Fermi level, averaged over about 0.1 eV, is 0.51 per eV per atom."]}, "run_times": {"this_calculation": ["VASP, optB88-vdW single point, 4 runs (8 atoms): from 29 s (54 k-points, spin-polarised, light settings) to 80 s (224 k-points, spin-polarised, light settings) on 16 vCPUs (Intel Xeon), summing to 3.4 min.", "The learned potential PET-OMat, finite-difference Hessian to precondition DFT's relaxation (8 atoms): 10 s on 4 vCPUs (Intel Xeon).", "VASP, optB88-vdW relaxation (8 atoms, 168 k-points, 4 steps): 90 s on 16 vCPUs (AMD EPYC).", "VASP, optB88-vdW single point with band energies (8 atoms, 400 k-points, bands at 184 k-points): 85 s on 16 vCPUs (AMD EPYC).", "Together these used 1.7 vCPU-hours."]}}